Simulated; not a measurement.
{"formula": "Fe3(P2O7)2", "space_group": "P2_1/c", "property": "effective masses", "method": {"name": "r²SCAN+U without spin–orbit coupling or phonons, as the bare bands' conductivity masses, averaged over each edge's carriers at 300 K", "program": "The DFT code and BoltzTraP2 26.3.1"}, "notes": ["A carrier's mass is the harmonic mean over directions.", "The distance to the next band is the least at one k-point, among the states within 0.1 eV of the edge.", "The masses are averaged over magnetic domains.", "The moments are held in their order, which a real crystal may have lost at 300 K. Another order, even of nearly the same energy, can halve or double a heavy mass.", "Values are capped at 50 mₑ. A heavier mass is only rough, and the interpolation's noise can make it far too light.", "These masses can depend strongly on the U, and with the same U two codes differed by a quarter in one of our tests. Real carriers in such a crystal may hop as small polarons, which are left out.", "The remaining notes are on the crystal's structure and ground state.", "In our tests on oxides, the gap in r²SCAN with a U missed measured ones by 0.5 eV on average, and was about as often too wide as too narrow.", "r²SCAN+U can choose the wrong magnetic order, or give one to a crystal that really has none."], "caution": "Some of these results are doubtful; see the notes after them.", "structure": {"cell": {"a": 7.198, "b": 7.792, "c": 9.363, "beta": 110.41}, "sites": [["Fe", "2a", 0, 0, 0], ["Fe", "4e", 0.1961, 0.1311, 0.533], ["P", "4e", 0.1175, 0.7111, 0.8038], ["P", "4e", 0.4049, 0.0542, 0.2948], ["O", "4e", 0.0115, 0.2184, 0.8652], ["O", "4e", 0.0382, 0.5767, 0.8915], ["O", "4e", 0.1532, 0.6224, 0.3867], ["O", "4e", 0.2767, 0.1369, 0.1431], ["O", "4e", 0.3188, 0.6353, 0.7967], ["O", "4e", 0.3808, 0.1517, 0.4268], ["O", "4e", 0.381, 0.5206, 0.1871]], "relaxed_in": "r²SCAN+U (U = 2.5 eV on Fe)", "starting_structure": "a calculated one from the Materials Project"}, "values": {"electron_mass_mₑ": "over 50", "electron_masses_by_direction_mₑ": {"at 15° from [101]": "over 50", "along b": "over 50", "along [10−1]": "over 50"}, "electron_density_of_states_mass_mₑ": 23, "effective_density_of_conduction_states_at_300_K_per_cm3": 2.8e+21, "distance_to_the_next_conduction_band_of_its_spin_eV": 0.0, "hole_mass_mₑ": "over 50", "hole_masses_by_direction_mₑ": {"at 7° from a": "over 50", "at 7° from the normal to the ab plane": "over 50", "along b": "over 50"}, "hole_density_of_states_mass_mₑ": 25, "effective_density_of_valence_states_at_300_K_per_cm3": 3.1e+21, "distance_to_the_next_valence_band_of_its_spin_eV": 0.0}, "ground_state": {"method": "r²SCAN+U", "program": "dft", "energy_above_hull_meV_per_atom": 22, "magnetic_order": "antiferromagnetic"}, "notes_on_the_results": {"notes": ["Electrons: 69 mₑ at 15° from [101], 120 along b and 260 along [10−1], with a harmonic mean of 110. Their density-of-states mass, with all bands and valleys, is 22.9 mₑ. At the edge's own wavevector, the next band of its spin lies 0.03 eV higher. Among the states within 0.1 eV of the edge, that vertical distance falls to zero.", "Holes: 3100 mₑ at 7° from a, 5800 at 7° from the normal to the ab plane and 7300 along b, with a harmonic mean of 4700. Their density-of-states mass, with all bands and valleys, is 24.9 mₑ. At the edge's own wavevector, the next band of its spin lies 0.01 eV lower. Among the states within 0.1 eV of the edge, that vertical distance falls to zero.", "The magnetic cell is twice as large as the crystal's primitive cell. That folds the bands, so the next band can be the same one, brought from another wavevector.", "The interpolation failed our checks on a uniform k-mesh of 72 points, so these masses are from one of 168, with any finer points near the band edges.", "A check of the slopes at some points suggests that the interpolation makes the electrons about 8% too heavy.", "The remaining notes are on the crystal's structure and ground state.", "The crystal lies 22 meV per atom above another structure of this formula, one from the Materials Project in space group Pnma."], "on_the_method": {"known_error": "We have no test on magnets or on bands as narrow as its electrons' and holes', whose masses depend strongly on the functional and the U, and whose real carriers often hop as small polarons."}}, "run_times": {"this_property": ["r²SCAN+U single point with band energies, 13 runs (84 atoms, 48 k-points, spin-polarised): from 70 s (bands at 2 k-points) to 12 min (bands at 85 k-points) on 16 vCPUs, summing to 80 min.", "BoltzTraP2, band interpolation and Boltzmann transport, 2 runs (84 atoms, 28 bands): 5 s (37 irreducible k-points) and 5 s (122 irreducible k-points) on 4 vCPUs (Intel Xeon).", "Together these used 21 vCPU-hours."]}}